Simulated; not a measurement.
{"formula": "YRhSi", "space_group": "Pnma", "property": "surface energy and work function", "of": {"face": "(1 0 1)", "termination": "Y2Si, with Rh at 0.44 Å beneath it as cut"}, "method": {"name": "r²SCAN on a slab", "program": "dft", "known_error": "In our r²SCAN tests, work functions were 0.2 eV too low on average and up to 0.7 (37 faces of 16 crystals), and five elements' mean surface energies within 21% of measurement; compounds' are untested."}, "notes": ["The surface stress is rough: in our test on one face of a metal, it went from 0.8 to 1.9 N/m with the mesh and the thickness.", "The cut breaks 14.0 Y–Rh (3.07 to 3.32 Å), 14.0 Y–Si (2.99 to 3.02 Å), 14.0 Y–Y (3.53 to 3.56 Å) and 4.7 Rh–Si (2.63 Å) bonds per nm², for the two new faces together.", "The slab is bare and stoichiometric. A learned potential (PET-OMat) chose its cut and starting positions, from which r²SCAN relaxed it. A reconstruction may have been missed, and no other thickness was tried."], "structure": {"cell": {"a": 6.894, "b": 4.228, "c": 7.402}, "sites": [["Y", "4c", -0.0002, 0.25, 0.1907], ["Rh", "4c", 0.3477, 0.25, 0.9317], ["Si", "4c", 0.2026, 0.25, 0.6027]], "relaxed_in": "r²SCAN", "starting_structure": "a calculated one from the Materials Project", "slab": {"atoms": 36, "thickness_A": 15.1, "surface_cell": {"a": 4.23, "b": 10.12, "gamma": 90.0}}}, "values": {"surface_energy_J_per_m2": 1.25, "work_function_eV": 2.87, "tensile_surface_stress_averaged_over_directions_N_per_m": 1.4, "outer_atoms_move_out_from_slab_middle_A": {"Si": -0.11, "Y": -0.01}}, "ground_state": {"method": "r²SCAN", "program": "dft", "energy_above_hull_meV_per_atom": 0, "magnetic_order": "none"}, "run_times": {"this_property": ["The learned potential PET-OMat, first guess at the structure, which DFT may not use (12 atoms): 9 s on 4 vCPUs (Intel Xeon).", "The learned potential PET-OMat, screening and relaxations of candidate slabs, 3 runs (at most 112 atoms): from 67 s (1 face) to 3.2 min (14 faces) on 16 vCPUs (AMD EPYC), summing to 5.5 min.", "r²SCAN relaxation in a fixed cell, 4 runs (cell with vacuum): from 25 s (24 atoms, 45 k-points, 6 steps) to 81 s (48 atoms, 27 k-points, 6 steps) on 16 vCPUs, summing to 3.9 min.", "r²SCAN single point, 2 runs: 63 s (12 atoms, 1,014 k-points) and 4.5 min (36 atoms, 78 k-points, cell with vacuum) on 4 vCPUs (Intel Xeon).", "r²SCAN single point, 6 runs: from 21 s (24 atoms, 104 k-points, cell with vacuum) to 1.8 min (48 atoms, 52 k-points, cell with vacuum) on 16 vCPUs, summing to 6.0 min.", "Together these used 4.5 vCPU-hours.", "These runs were for 4 cuts of its faces together."]}}